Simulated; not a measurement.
{"formula": "CuGa2O(SeO3)3", "space_group": "Pmna", "property": "relaxed structure and formation energy", "method": {"name": "r²SCAN", "program": "dft", "known_error": "On oxides and halides in our tests, it missed measured formation enthalpies by 0.07 eV per atom and volumes by 1% on average. Its competing phases and elements may have used any of our builds. Put on one zero, their energies agreed within 0.13 meV per atom in nine of ten, but about one magnetic run in fifty ended in another state."}, "notes": ["The hull is built from a list of measured and predicted phases of these elements, in the same method. Most of those were relaxed by a learned potential and then loosely by DFT, which in a few left the potential's cell as it was.", "In our tests the cohesive energies of 22 transition metals missed by 0.4 eV per atom on average, and a compound carries its elements' errors in proportion.", "A label such as Ga1 counts that element's sites, in the structure's order.", "The formation energy is relative to fcc Cu, α-Ga, trigonal Se and O₂ molecules.", "Our list of phases has no other structure of this formula, so none was compared.", "r²SCAN binds monovalent Cu in oxides too weakly against divalent Cu and the metal, by about 0.1 eV for each Cu atom in our test against measurement. So it makes Cu₂O unstable against CuO and Cu, though the real one is stable.", "r²SCAN can choose the wrong magnetic order, or give one to a crystal that really has none."], "caution": "Some of these results are doubtful; see the notes after them.", "values": {"formation_energy_eV_per_atom": -1.188, "energy_above_hull_meV_per_atom": 11, "cohesive_energy_eV_per_atom": 4.04, "band_gap_eV": 0.85, "gap_is_direct": true, "least_direct_gap_eV": 0.85, "density_g_per_cm3": 4.71, "volume_Å3_per_atom": 13.22, "magnetic_order": "antiferromagnetic", "kind_of_order_is_decided_in_this_method": false, "net_moment_μB_per_formula_unit": 0.0, "dimensions_of_bonding": 3, "is_polar": false, "nearest_neighbours_Å": {"Se–O": 1.69, "Ga–O": 1.84, "Cu–O": 1.91}, "neighbours": {"Cu": "6 O (2 at 1.91, 2 at 2.01 and 2 at 2.62 Å)", "Ga1": "6 O (2 at 1.84, 2 at 1.89 and 2 at 2.38 Å)", "Ga2": "6 O at 1.87 to 2.15 Å [GaO₆ octahedron, uneven bonds, angles 74 to 98°]", "Se1, Se2 and Se3": "3 O at 1.69 to 1.77 Å [SeO₃ trigonal pyramid]", "O1": "1 Se at 1.73 Å and 2 Cu at 2.01 Å", "O2": "3 Ga (2 at 1.84 and 1 at 1.87 Å)", "O3": "1 Se at 1.73 Å, 1 Ga at 2.03 Å (Se–O–Ga 121°) and 2 Cu at 2.62 Å", "O4 and O5": "1 Se at 1.71 to 1.77 Å and 2 Ga (1 at 1.91 to 2.03 and 1 at 2.15 to 2.38 Å)", "O6": "1 Se at 1.69 Å and 1 Ga at 1.89 Å (Se–O–Ga 130°)", "O7": "1 Se at 1.69 Å and 1 Cu at 1.91 Å (Se–O–Cu 134°)"}, "shortest_distances_of_other_pairs_Å": {"Ga–Ga": 3.13, "Cu–Cu": 3.31}, "lowest_mixture_of_other_formulas": [{"formula": "CuGa2(SeO3)4", "space_group": "P2_1/c", "share_of_atoms": 0.594, "formation_energy_eV_per_atom": -1.135, "structure_is_from": "the Materials Project"}, {"formula": "Cu3Ga2(SeO3)6", "space_group": "P2_1/c", "share_of_atoms": 0.302, "formation_energy_eV_per_atom": -1.019, "structure_is_from": "the Materials Project"}, {"formula": "Ga2O3", "space_group": "C2/m", "share_of_atoms": 0.104, "formation_energy_eV_per_atom": -2.087, "structure_is_from": "the Materials Project"}], "energy_above_that_mixture_meV_per_atom": 11}, "measured": ["Measured at 173 K: a = 6.495 Å, b = 9.598 Å and c = 13.443 Å (Kong et al., Inorganic Chemistry, 2009; COD 4302741). The relaxed volume is 0.9% larger. In the measured cell, the relaxed fractional coordinates put the farthest atom 0.53 Å from its measured place. One Cu atom's 6 nearest O in the measured crystal lie at a mean of 2.07 Å, and in the relaxed one the same atoms lie at a mean of 2.18 Å. Either the calculation or the measurement may be at fault, since published coordinates are often much less sure than the cell.", "Measured: volume 13.09 Å³/atom (173 K, diffraction)."], "structure": {"cell": {"a": 6.625, "b": 9.745, "c": 13.103}, "sites": [["Cu", "4g", 0.25, 0.1641, 0.25], ["Ga", "4g", 0.25, 0.7203, 0.25], ["Ga", "4h", 0, 0.5079, 0.1236], ["Se", "4h", 0, 0.0518, 0.6202], ["Se", "4h", 0, 0.1952, 0.0318], ["Se", "4h", 0, 0.4253, 0.3662], ["O", "4h", 0, 0.0505, 0.2717], ["O", "4h", 0, 0.3319, 0.7974], ["O", "4h", 0, 0.3716, 0.2403], ["O", "4h", 0, 0.3758, 0.0159], ["O", "8i", 0.1976, 0.4618, 0.6324], ["O", "8i", 0.201, 0.1551, 0.6418], ["O", "8i", 0.2068, 0.1768, 0.1066]], "relaxed_in": "r²SCAN", "before_relaxation": {"source": "a calculated one from the Materials Project", "space_group": "Pmna", "cell": {"a": 6.694, "b": 9.93, "c": 13.292}, "sites": [["Cu", "4g", 0.25, 0.1615, 0.25], ["Ga", "4g", 0.25, 0.7138, 0.25], ["Ga", "4h", 0, 0.4965, 0.127], ["Se", "4h", 0, 0.0589, 0.6207], ["Se", "4h", 0, 0.1939, 0.0321], ["Se", "4h", 0, 0.4155, 0.3677], ["O", "4h", 0, 0.043, 0.2714], ["O", "4h", 0, 0.3422, 0.796], ["O", "4h", 0, 0.3598, 0.2415], ["O", "4h", 0, 0.3731, 0.0163], ["O", "8i", 0.1974, 0.4714, 0.6314], ["O", "8i", 0.2024, 0.1633, 0.6409], ["O", "8i", 0.209, 0.1716, 0.1062]]}}, "notes_on_the_results": {"notes": ["DFT reaches this structure both by itself and after a learned potential has taken the relaxation's first steps. No distortion of lower symmetry was looked for, except any that an order of spins or orbitals brings, so the crystal may be unstable against one.", "Through its 6 O, Cu shares edges with 2 Cu, and corners with 2 Ga and 6 Se. Through its 6 O, Ga1 shares edges with 2 Ga, and corners with 2 Ga (Ga–O–Ga 128°) and 4 Se. Through its 6 O, Ga2 shares edges with 3 Ga, and corners with 2 Cu and 5 Se. Through their 3 O, Se1 and Se2 each share corners with 2 Cu and 2 Ga. Through its 3 O, Se3 shares corners with 2 Cu and 5 Ga.", "The relaxed crystal is itself among the listed phases, one from the Materials Project, and the Materials Project or the COD lists a sample in its space group.", "The magnetic order is undecided, since the lowest states are too close to rank with confidence.", "The band gap is direct, at Γ. The valence bands are as high at the zone-boundary point k = (0, 0, 0.5), to within 0.01 eV. Here k is in the reciprocal axes of the conventional cell.", "Without a U, the gap in r²SCAN of a compound with moments on an open d shell can be several times too narrow."]}, "run_times": {"relaxation_and_ground_state": ["The learned potential PET-MAD, first guess at the structure, which DFT may not use (64 atoms): 22 s on 4 vCPUs (AMD EPYC).", "r²SCAN single point, 24 runs: from 17 s (64 atoms, 45 k-points, light settings) to 80 s (64 atoms, 45 k-points, spin-polarised, light settings) on 16 vCPUs (AMD EPYC), summing to 20 min.", "r²SCAN relaxation, 2 runs (64 atoms, spin-polarised, 8 steps): 49 s (12 k-points) and 88 s (24 k-points) on 16 vCPUs (AMD EPYC).", "r²SCAN single point with band energies, 2 runs (64 atoms, 48 k-points, spin-polarised): 96 s (bands at 10 k-points) and 4.1 min (bands at 63 k-points) on 16 vCPUs (AMD EPYC).", "Together these used 7.6 vCPU-hours."]}}